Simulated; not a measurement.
{"formula": "Ca2Ti7O16", "space_group": "R-3", "property": "relaxed structure and formation energy", "method": {"name": "r²SCAN", "program": "dft", "known_error": "On oxides and halides in our tests, it missed measured formation enthalpies by 0.07 eV per atom and volumes by 1% on average. Its competing phases and elements may have used any of our builds. Put on one zero, their energies agreed within 0.13 meV per atom in nine of ten, but about one magnetic run in fifty ended in another state."}, "notes": ["A learned potential took the relaxation's first steps, and DFT finished it. No distortion of lower symmetry was looked for, except any that an order of spins or orbitals brings, so the crystal may be unstable against one.", "The hull is built from a list of measured and predicted phases of these elements, in the same method. Most of those were relaxed by a learned potential and then loosely by DFT, which in a few left the potential's cell as it was.", "In our tests the cohesive energies of 22 transition metals missed by 0.4 eV per atom on average, and a compound carries its elements' errors in proportion.", "A label such as Ti1 counts that element's sites, in the structure's order.", "The formation energy is relative to fcc Ca, ω-Ti (lower in r²SCAN than its usual form) and O₂ molecules.", "Our list of phases has no other structure of this formula, so none was compared.", "The gap in r²SCAN is typically 20 to 30% too narrow, by our tests."], "structure": {"cell": {"a": 6.033, "c": 24.752}, "sites": [["Ca", "6c", 0, 0, 0.3327], ["Ti", "3a", 0, 0, 0], ["Ti", "18f", 0.0006, 0.3767, 0.1157], ["O", "6c", 0, 0, 0.2341], ["O", "6c", 0, 0, 0.428], ["O", "18f", 0.0087, 0.7285, 0.9573], ["O", "18f", 0.0186, 0.7327, 0.1367]], "relaxed_in": "r²SCAN", "before_relaxation": {"source": "a guess, made by putting other elements into another crystal's structure, and relaxing or resizing it with learned potentials", "space_group": "R-3", "cell": {"a": 6.031, "c": 24.769}, "sites": [["Ca", "6c", 0, 0, 0.3325], ["Ti", "3a", 0, 0, 0], ["Ti", "18f", 0.001, 0.3786, 0.1155], ["O", "6c", 0, 0, 0.2337], ["O", "6c", 0, 0, 0.4281], ["O", "18f", 0.0089, 0.7276, 0.9573], ["O", "18f", 0.0194, 0.7331, 0.1368]]}}, "values": {"formation_energy_eV_per_atom": -3.336, "energy_above_hull_meV_per_atom": 43, "cohesive_energy_eV_per_atom": 6.63, "band_gap_eV": 2.95, "gap_is_direct": false, "least_direct_gap_eV": 3.06, "density_g_per_cm3": 4.29, "volume_Å3_per_atom": 10.4, "magnetic_order": "none", "dimensions_of_bonding": 3, "is_polar": false, "nearest_neighbours_Å": {"Ti–O": 1.91, "Ca–O": 2.36}, "neighbours": {"Ca": "8 O at 2.36 to 2.48 Å", "Ti1": "6 O at 1.97 Å [TiO₆ octahedron, angles 86 to 94°]", "Ti2": "7 O at 1.91 to 2.20 Å", "O1 and O2": "3 Ti at 1.94 to 1.96 Å and 1 Ca at 2.36 to 2.44 Å", "O3": "2 Ti at 1.91 and 1.97 Å (141° apart) and 2 Ca at 2.41 and 2.48 Å", "O4": "4 Ti at 2.01 to 2.20 Å"}, "shortest_distances_of_other_pairs_Å": {"Ti–Ti": 3.16, "Ca–Ti": 3.42, "Ca–Ca": 3.48}, "lowest_mixture_of_other_formulas": [{"formula": "CaTi2O5", "space_group": "Pbam", "share_of_atoms": 0.64, "formation_energy_eV_per_atom": -3.408, "structure_is_by_analogy": true}, {"formula": "TiO2", "space_group": "I4_1/amd", "share_of_atoms": 0.36, "formation_energy_eV_per_atom": -3.326, "structure_is_from": "the Materials Project"}], "energy_above_that_mixture_meV_per_atom": 43}, "notes_on_the_results": {"notes": ["Through its 8 O, Ca shares edges with 3 Ca and 9 Ti. Through its 6 O, Ti1 shares edges with 6 Ca, and corners with 6 Ti (Ti–O–Ti 141°). Through its 7 O, Ti2 shares edges with 2 Ca and 7 Ti, and corners with 3 Ti.", "The TiO₂ in the mixture lies 14 meV per atom below its usual form, which is in space group P4_2/mnm (COD 9001681).", "The relaxed crystal is itself among the listed phases, one built by analogy with a form of Ca₂Hf₇O₁₆.", "No moments survive from a start with parallel spins.", "The band gap is indirect, from the zone-boundary point k = (0, 0, 1.5) to a point near k = (0.39, −0.34, 1.31). The least direct gap lies at a point near k = (0.16, −0.11, 1.44). Here k is in the reciprocal axes of the conventional cell."]}, "run_times": {"relaxation_and_ground_state": ["The learned potential PET-MAD, first guess at the structure, which DFT may not use (25 atoms): 12 s on 4 vCPUs (Intel Xeon).", "r²SCAN single point (25 atoms, 49 k-points, spin-polarised): 16 s on 4 vCPUs (AMD EPYC).", "r²SCAN single point (25 atoms, 196 k-points): 5 s on 16 vCPUs (AMD EPYC).", "r²SCAN relaxation (25 atoms, 49 k-points, 6 steps): 8 s on 16 vCPUs (AMD EPYC).", "r²SCAN single point with band energies, 3 runs (25 atoms, 49 k-points): from 7 s (bands at 30 k-points) to 11 s (bands at 51 k-points) on 16 vCPUs (AMD EPYC), summing to 27 s.", "Together these used 13 vCPU-minutes."]}}